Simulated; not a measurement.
{"formula": "CsAlBr4", "space_group": "Pnma", "property": "lattice thermal conductivity", "of": {"temperature_K": 300}, "method": {"name": "harmonic phonons by finite displacements in r²SCAN+rVV10", "program": "Our DFT code for the forces and phonopy 4.13 for the interpolation, with our own scripts for the force constants and sums", "known_error": "In our tests of r²SCAN, 11 of 136 crystals with a measured structure had an imaginary mode, and in 7 crystals whose lowest mode was at 20i to 73i cm⁻¹, VASP's lay within 9 cm⁻¹ of it."}, "notes": ["Wavevectors q are in the reciprocal axes of the conventional cell.", "The remaining notes are on the crystal's structure and ground state.", "The gap of a halide in r²SCAN+rVV10 is typically 25 to 35% too narrow, by our tests."], "caution": "Some of these results are doubtful; see the notes after them.", "values": {"conductivity_W_per_m_K": null}, "structure": {"cell": {"a": 12.082, "b": 7.404, "c": 9.791}, "sites": [["Cs", "4c", 0.1811, 0.25, 0.1731], ["Al", "4c", 0.0727, 0.25, 0.6926], ["Br", "4c", 0.2277, 0.25, 0.5555], ["Br", "4c", 0.4101, 0.25, 0.9291], ["Br", "8d", 0.0818, 0.0002, 0.8335]], "relaxed_in": "r²SCAN+rVV10", "starting_structure": "a measured one from the Crystallography Open Database"}, "ground_state": {"method": "r²SCAN+rVV10", "program": "our DFT code", "energy_above_hull_meV_per_atom": 5, "magnetic_order": "none"}, "notes_on_the_results": {"notes": ["No conductivity was calculated, since the Boltzmann equation needs every phonon to be real.", "There are imaginary modes at 2 of the 8 wavevectors that were calculated. The lowest calculated mode is 10i cm⁻¹ at q = (0, 1/2, 1/2). It has 85% of its kinetic energy on Br and 13% on Cs. Br moves furthest. So the crystal would probably distort at 0 K, unless zero-point motion prevents it. Heat can make such a structure stable, which harmonic phonons can't show.", "The remaining notes are on the crystal's structure and ground state.", "The crystal lies 5 meV per atom above another structure of this formula, one built by analogy with a form of CsTlBr₄, in space group P2_12_12_1."]}, "run_times": {"this_property": ["Our DFT code, r²SCAN+rVV10 single point (24 atoms, 16 k-points): 21 s on 4 vCPUs (AMD EPYC).", "Our DFT code, r²SCAN+rVV10 single point, 93 runs: from 7 s (24 atoms, 16 k-points) to 30 s (48 atoms, 8 k-points) on 16 vCPUs (AMD EPYC), summing to 27 min.", "Our DFT code, r²SCAN DFPT permittivity and Born charges with their ground state (24 atoms, 12 k-points, further k-points of its own for the field's response): 36 s on 16 vCPUs (AMD EPYC).", "phonopy, phonon spectrum and thermal properties from given force constants (24 atoms): 4 s on 4 vCPUs (AMD EPYC).", "phonopy, phonon density of states from given force constants (24 atoms): 2 s on 4 vCPUs (AMD EPYC).", "Together these used 7.4 vCPU-hours."]}}